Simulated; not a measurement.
{"formula": "PuIr3B2", "space_group": "P6/mmm", "property": "Bader charges", "method": {"name": "r²SCAN, with Bader's analysis of the density", "program": "our DFT code", "known_error": "In our tests on over 100 crystals, our DFT code's and VASP's mean charges of an element differed by 0.01 e in the median, and by about 0.3 e at most, in perchlorates, where our DFT code's match a calculation with all the electrons."}, "notes": ["A Bader charge is not an oxidation state: in a salt it's usually smaller, and in an alloy it also counts how the atoms share the space.", "Our own script averages the atoms' charges, and gives any maximum of the density on a bond between two like atoms of a non-metal or metalloid to those atoms.", "Electrons between the atoms, as in an electride, count as an atom's unless the density has a maximum there.", "The values leave out spin–orbit coupling.", "The remaining notes are on the crystal's structure and ground state.", "A partly filled 5f shell has several states in r²SCAN, and a calculation can end in one that is up to 0.1 eV per atom above the lowest, with another gap and another ranking of the magnetic orders. In our tests, r²SCAN's volumes for metals with moments on plutonium ran from 6% too small to 10% too large.", "The ground state's moments on plutonium are the spins alone, without the orbital moments that spin–orbit coupling brings. The real moments on plutonium, and their order, may be quite different, and in many such metals they vanish.", "DFT can miss strong correlation in the 5f bands of plutonium, so the real states at the Fermi level may be quite different.", "r²SCAN can give a metal moments that are too large, or that the real one lacks, and can choose the wrong order."], "caution": "The crystal's structure or ground state is in some doubt; see the notes after the results.", "values": {"mean_charges_e": {"Pu": 1.3, "Ir": -0.49, "B": 0.08}, "mean_basin_volumes_Å3": {"Pu": 18.0, "Ir": 16.6, "B": 6.5}}, "structure": {"cell": {"a": 5.68, "c": 2.893}, "sites": [["Pu", "1a", 0, 0, 0], ["Ir", "3g", 0.5, 0, 0.5], ["B", "2c", "1/3", "2/3", 0]], "relaxed_in": "r²SCAN", "starting_structure": "a calculated one from the Materials Project"}, "ground_state": {"method": "r²SCAN", "program": "our DFT code", "energy_above_hull_meV_per_atom": 0, "magnetic_order": "antiferromagnetic"}, "notes_on_the_results": {"notes": ["The remaining notes are on the crystal's structure and ground state.", "Spin–orbit coupling takes the ground state's density of states at the Fermi level from 0.32 to 0.66 per eV per atom. So large a change may come from a sharp peak, and is then unreliable."]}, "run_times": {"this_property": ["Our DFT code, r²SCAN single point with Bader charges (12 atoms, 1,224 k-points, spin-polarised): 76 s on 16 vCPUs (AMD EPYC)."]}}